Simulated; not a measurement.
{"formula": "Ba5Sb4", "space_group": "Cmce", "property": "pair of antisites", "of": {"defect": "Ba and Sb on each other's sites", "charge": 0}, "method": {"name": "r²SCAN+rVV10 supercell, relaxed in a fixed cell", "program": "dft", "known_error": "It wasn't checked against measurement; in our tests larger cells changed it by up to 0.52 eV, and may change it by more where the two atoms aren't neighbours or leave their sites."}, "notes": ["Only the neutral defect was calculated, though in a crystal with a gap a charged one may cost less.", "An element's sites are numbered in the order in which the structure lists them.", "The values leave out spin–orbit coupling."], "caution": "The crystal's structure or ground state is in some doubt; see the notes after the results.", "structure": {"cell": {"a": 17.788, "b": 9.055, "c": 9.102}, "sites": [["Ba", "4a", 0, 0, 0], ["Ba", "16g", 0.1462, 0.1697, 0.3342], ["Sb", "8d", 0.1987, 0, 0], ["Sb", "8f", 0, 0.1129, 0.6127]], "relaxed_in": "r²SCAN+rVV10", "starting_structure": "a measured one from the Crystallography Open Database"}, "values": {"energy_to_exchange_two_nearby_atoms_eV": null}, "ground_state": {"method": "r²SCAN+rVV10", "program": "dft", "energy_above_hull_meV_per_atom": 0, "magnetic_order": "none"}, "notes_on_the_results": {"notes": ["Its energy isn't settled. Of the 53 atoms over 5.1 Å away, it moves 1 by more than the 0.5 Å that is allowed. The largest such move is Sb's 0.51 Å, so the supercell may be too small for it, or the crystal unstable. In a supercell of 72 atoms that repeats every 12.8 Å, the calculation gave 3.98 eV for the exchange of Ba1–Sb2 (3.65 Å). A lone swap's energy in this crystal may be very different, so nothing here counts as a value. A learned potential (PET-OMat) gave DFT its first guess. Ba2–Sb2 (3.68 Å), Ba2–Sb1 (3.53 Å), Ba2–Sb1 (3.48 Å), Ba2–Sb1 (3.50 Å), Ba1–Sb1 (3.54 Å) and Ba2–Sb1 (5.08 Å) don't count, since on relaxing one of the two atoms goes back to its own site. But the exchange of Ba2–Sb2 (3.68 Å) then leaves another defect, with an atom of Sb 2.6 Å from the nearest Sb site. That takes only about 2.9 eV, on the relaxation's k-points and with no further check, so the crystal may disorder more easily than its swap suggests.", "The remaining notes are on the crystal's structure and ground state.", "In r²SCAN+rVV10, a gap as narrow as this crystal's is often half the real one, or less."]}, "run_times": {"this_property": ["The learned potential PET-OMat, relaxations of a supercell with an antisite pair, 2 runs (72 atoms): 1.7 min (10 defect positions) and 2.9 min (9 defect positions) on 16 vCPUs.", "r²SCAN+rVV10 relaxation in a fixed cell, 22 runs (72 atoms, 4 k-points): from 90 s (13 steps) to 14 min (spin-polarised, 16 steps) on 16 vCPUs, summing to 1.9 h.", "r²SCAN+rVV10 single point, 40 runs: from 14 s (18 atoms, 64 k-points) to 7.3 min (72 atoms, 16 k-points, spin-polarised) on 16 vCPUs, summing to 86 min.", "Together these used 54 vCPU-hours.", "Its runs, timed or not, include those on the perfect crystal."]}}